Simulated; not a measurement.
{"formula": "La3PtAu2", "space_group": "Immm", "property": "optical response and colour of a metal", "method": {"name": "r²SCAN", "program": "dft", "known_error": "In our tests on 21 metals, its reflectance near 633 nm missed the measured one by 4 percentage points in the median, but by 19 to 28 in copper, TiN and AuAl₂, and in an earlier test by 38 in VN."}, "notes": ["The spectrum is that of independent particles, without local fields or spin–orbit coupling. The free electrons' damping isn't calculated, but taken as 0.1 eV. The transitions between bands are smeared by 0.1 eV, and their lifetimes, which would smooth peaks and dips, are left out.", "A reflectance is a flat surface's at normal incidence, and the colour is that of its mirror reflection in daylight. They and ε are means over polarisations. The film is free-standing and has that mean ε, and the sunlight is AM1.5G. The sphere is far smaller than the wavelength, and a value for a range is a mean over photon energy. The dip is the lowest clear local minimum from 390 to 750 nm, and its place is only rough.", "r²SCAN puts the filled d bands of Au too high, so any transitions from them begin too low, in a true metal by some tenths of an eV. r²SCAN misplaces the f levels of La, so the transitions from or to them are unreliable.", "The lowest plasmon is taken as the first energy at which ε₁ rises through zero with an ε₂ under 2, or under 5 if that zero is sharp. The strongest peak of energy loss can lie far higher."], "values": {"unscreened_plasma_energy_of_free_electrons_eV": 3.83, "least_unscreened_plasma_energy_over_polarisations_eV": 3.67, "polarisation_of_plasmon_and_onset": "along b", "lowest_plasmon_eV": 2.8, "interband_onset_eV": null, "width_of_clear_window_above_plasmon_eV": 0.0, "reflectance_percent": {"450 nm": 34, "550 nm": 86, "633 nm": 83, "650 nm": 81}, "permittivity_at_633_nm": {"ε1": -22, "ε2": 12}, "dip_in_reflectance": {"wavelength_nm": 410, "reflectance_percent": 22}, "interband_ε2": {"0.5 eV": 40, "0.75 eV": 35, "1 eV": 38, "1.25 eV": 42, "1.5 eV": 42, "2 eV": 9.7, "3 eV": 3.8, "5 eV": 4.6}, "plasmonic_quality_−ε1/ε2_at_633_nm": 1.8, "colour_CIELAB": {"L*": 93, "a*": -13, "b*": 40, "C*": 42}, "sunlight_absorbed_by_an_opaque_piece_percent": 33, "daylight_through_a_10_nm_film_percent": 49, "width_of_hyperbolic_range_eV": 0.0, "absorption_of_a_small_sphere_in_water_um2_per_um3": {"400 to 700 nm": 36, "700 to 1350 nm": 3.3}, "mean_interband_ε2_from_800_to_2500_nm": 39}, "structure": {"cell": {"a": 4.253, "b": 6.125, "c": 13.405}, "sites": [["La", "2a", 0, 0, 0], ["La", "4i", 0, 0, 0.3464], ["Pt", "2d", 0.5, 0, 0.5], ["Au", "4j", 0.5, 0, 0.1716]], "relaxed_in": "r²SCAN", "starting_structure": "a calculated one from the Alexandria database"}, "ground_state": {"method": "r²SCAN", "program": "dft", "energy_above_hull_meV_per_atom": 67, "magnetic_order": "none"}, "notes_on_the_results": {"notes": ["The free electrons' plasma energy is 3.83 eV (3.7 along a, 4.0 along b and 3.8 along c). The plasmon is given for light polarised along b, since no other principal axis has a lower one. That polarisation's ε₁ first rises through zero at 0.78 eV, but with an ε₂ of 36 that is too damped to count as a plasmon. The lowest zero that is sharp, or has little loss, is the plasmon at 2.80 eV. By axis, the lowest plasmons are: 6.69 eV (a zero at 0.73 eV is too damped) along a, 2.80 eV (a zero at 0.78 eV is too damped) along b and 5.10 eV (a zero at 0.84 eV is too damped) along c.", "Up to 8 eV, the mean ε₂ of the transitions between bands has local peaks of 43 at 1.4 eV, 11 at 4.2 eV, 7.6 at 5.7 eV and 4.5 at 7.4 eV. For light polarised along b, the ε₂ of the transitions between bands is already over 1 at 0.3 eV, the lowest energy that is looked at, so no onset is given. It is over 1 at the plasmon, so no clear window, in which it would stay under 1, opens there.", "Between 0.5 and 5 eV, a small sphere of it in water absorbs with its most prominent peak at 2.56 eV, where its cross-section for each volume is 98 μm² per μm³ and ε is −3.2 + 2.5i for the polarisation that absorbs most. The sphere's plasmon needs ε₁ near −3.5 and a small ε₂.", "From 0.98 eV to 1.39 eV, ε₁ is negative for one polarisation and positive for another, and that is the widest of several such stretches. But to count as hyperbolic it has to be larger in size than ε₂ in both, and no such range is 0.05 eV wide. Within that stretch it comes nearest at 1.27 eV, where ε is 6.1 + 44i along a, 3.0 + 43i along b and −5.8 + 42i along c."]}, "run_times": {"this_property": ["r²SCAN single point with independent-particle optics (6 atoms, 320 k-points, 160-point k-mesh for the optics, 135 bands, k·p interpolation between the k-points): 2.8 min on 4 vCPUs (Intel Xeon)."]}}